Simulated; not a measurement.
{"conductor": "NiAl (CsCl type)", "boundary": "Σ7 (321)[-111] symmetric tilt boundary", "disorientation_deg": 38.2, "guest": "P in place of Ni", "series": ["The resistance that guests add to the Σ7 (321)[-111] symmetric tilt boundary of NiAl (CsCl type)", "The resistance that P adds to conductors' grain boundaries"], "method": "Landauer transmission at zero bias between two semi-infinite perfect crystals, from plane-wave PAW DFT in our DFT code, in r²SCAN, PBEsol and LAK (the meta-GGA of Lebeda, Aschebrock and Kümmel), all on one structure. The junction's potential comes from a slab of 132 atoms, with about 15 Å or more of each crystal, k-points that span 38 Å or more, a Gaussian smearing of 0.1 eV and no search for lower electronic states. Each crystal's potential comes from a bulk run of its own. The plane waves fade out smoothly around 480 eV in r²SCAN, 360 eV in PBEsol and 570 eV in LAK. The conductance per area, G, is averaged over the electrons' energies at 300 K, with the atoms at rest, and is summed over 455 inequivalent k-points in r²SCAN, which the program refined. With G₁ and G₂ the perfect crystals' ballistic conductances, the specific resistance is 1/G − (1/G₁ + 1/G₂)/2, a formula that takes the arriving electrons' directions to be randomised. 1 fΩ m² is 10⁻¹⁵ Ω m². Those sizes and methods are of the cell with 3.26 guests per nm². The clean boundary has the same cutoffs, in its own repeat.", "structure_found_by": "The clean boundary is flat, ordered and at 0 K. 787 trials on interatomic potentials, ranked by the learned potential PET-MAD, proposed its forms, at the crystal's own composition. r²SCAN relaxed the best in a periodic bicrystal, whose boundaries are about 13 Å apart, and this is the lowest that ended soundly, or the simplest that ties with it. It was then set between two perfect crystals at r²SCAN's lattice, which were held at the offset of that bicrystal's grains, and r²SCAN relaxed the 20 Å between them again, in a slab with about 7 Å or more of each. At 1.09 guests per nm², a learned potential proposed the guest's sites, r²SCAN relaxed 6 of them, and the lowest sound one was taken. Each denser cell starts from that site in a smaller repeat, with no new search, so it needn't be the lowest form at its coverage, and whether it would form wasn't calculated. Every cell was relaxed as a bicrystal with guests at one of its two boundaries, whose grains could part and slide, and then between perfect crystals as the clean one was. The guests are an ordered array, and not a random one. The dilute guest had no moment over 0.1 μB, so no cell has spin.", "tests": "On 15 ordered grain boundaries in 11 conductors, 25 Å of each crystal in the slab changed the resistance by at most 0.5%. Relaxing a region about 10 Å thicker around each of those boundaries changed its resistance by at most 2%. As a second code, SIESTA with TBtrans repeated 200 of our smaller ordered boundaries in PBEsol, on the same structures and by the same formula. Of those, 95 had a guest, and 183 were drawn at random. It gave no result on 2 more. Our DFT code's whole resistance differed from SIESTA's by a median 1.3%, and by at most 20%. In seven null tests, in which the guest was the host's own atom in a shaken supercell, the resistance came within 1.5% of the clean boundary's, and our margin for a real change is twice that. Without the refined run, what the guests add in the main method moved by a median 0.2% of the clean boundary's resistance, and by at most 3%, in 51 cells of 19 cases. A null test at copper's coherent twin was then 3.6% off, so without that run the margin is 7% at a boundary that reflects under a tenth.", "lab_check": "We found no usable measurement of what a known amount of an impurity adds to a boundary's resistance. On elemental metals' clean boundaries this method missed its lab check, as in earlier studies, since real polycrystals resisted up to several times as much.", "the_dilute_site": {"about": "In r²SCAN, PBEsol and RPBE, on r²SCAN's structures, scaled to each method's lattice, at a fixed length and at 0 K. A negative energy favours the boundary over the guest's lowest such site in the bulk. In 20 tests, twice the area moved such an energy by about 0.04 eV on average (3 to 6% of the mean size), and by 0.2 eV at most. The lab check above isn't of these energies.", "sort": "in place of Ni", "distance_from_the_boundary's_plane_A": 0.84, "segregation_energy_eV": {"r²SCAN": -1.65, "PBEsol": -1.49, "RPBE": -1.39}}, "by_coverage": [{"guests_per_nm2": 1.09, "guests'_spacing_along_their_rows_and_between_those_A": [9.1, 10.1], "doubts": ["Some of these results are doubtful; see the notes after them."], "results": {"r²SCAN": {"specific_resistance_fOhm_m2": 0.958, "conductance_per_fOhm_m2": 0.5218, "perfect_crystal's_ballistic_conductance_per_fOhm_m2": 1.04, "percent_of_channels_reflected": 50.0, "program's_estimate_of_the_k_sum's_error_in_the_conductance_percent": 0.7}, "PBEsol": {"specific_resistance_fOhm_m2": 0.908, "conductance_per_fOhm_m2": 0.5369, "perfect_crystal's_ballistic_conductance_per_fOhm_m2": 1.05, "percent_of_channels_reflected": 48.8, "program's_estimate_of_the_k_sum's_error_in_the_conductance_percent": 0.7}, "LAK": {"specific_resistance_fOhm_m2": 1.03, "conductance_per_fOhm_m2": 0.504, "perfect_crystal's_ballistic_conductance_per_fOhm_m2": 1.04, "percent_of_channels_reflected": 51.7, "program's_estimate_of_the_k_sum's_error_in_the_conductance_percent": 0.7}}, "clean_boundary's_specific_resistance_fOhm_m2": {"r²SCAN": 0.739, "PBEsol": 0.709, "LAK": 0.79}, "added_resistance_fOhm_m2": {"r²SCAN": 0.219, "PBEsol": 0.199, "LAK": 0.235}, "added_as_percent_of_the_clean": {"r²SCAN": 30, "PBEsol": 28, "LAK": 30}, "agreement": "All 3 methods with a value have it raise the resistance, by 28% to 30%.", "in_r²SCAN": {"guest's_neighbours_within_1.25_times_its_shortest_bonds_A": {"Ni": [2.28, 2.35, 2.35], "Al": [2.41, 2.45, 2.55, 2.56]}, "widening_over_the_clean_boundary_A": 0.12, "grains'_slide_from_the_start_A": 0.07, "largest_change_in_a_distance_under_3.5_A_from_the_start_A": 0.05, "guest's_Bader_charge_e": "left out, as the program doubted its basins"}, "notes_on_the_results": {"doubts": ["In r²SCAN and PBEsol and LAK this cell or the clean one lacks the second, refined self-consistent run, so their difference is less sure."]}}, {"guests_per_nm2": 3.26, "guests'_spacing_along_their_rows_and_between_those_A": [5.0, 6.2], "doubts": ["Some of these results are doubtful; see the notes after them."], "results": {"r²SCAN": {"specific_resistance_fOhm_m2": 1.23, "conductance_per_fOhm_m2": 0.457, "perfect_crystal's_ballistic_conductance_per_fOhm_m2": 1.05, "percent_of_channels_reflected": 56.3, "program's_estimate_of_the_k_sum's_error_in_the_conductance_percent": 0.7}, "PBEsol": {"specific_resistance_fOhm_m2": 1.15, "conductance_per_fOhm_m2": 0.476, "perfect_crystal's_ballistic_conductance_per_fOhm_m2": 1.05, "percent_of_channels_reflected": 54.6, "program's_estimate_of_the_k_sum's_error_in_the_conductance_percent": 0.7}, "LAK": {"specific_resistance_fOhm_m2": 1.3, "conductance_per_fOhm_m2": 0.443, "perfect_crystal's_ballistic_conductance_per_fOhm_m2": 1.04, "percent_of_channels_reflected": 57.5, "program's_estimate_of_the_k_sum's_error_in_the_conductance_percent": 0.7}}, "clean_boundary's_specific_resistance_fOhm_m2": {"r²SCAN": 0.739, "PBEsol": 0.709, "LAK": 0.79}, "added_resistance_fOhm_m2": {"r²SCAN": 0.492, "PBEsol": 0.439, "LAK": 0.508}, "added_as_percent_of_the_clean": {"r²SCAN": 67, "PBEsol": 62, "LAK": 64}, "agreement": "All 3 methods with a value have it raise the resistance, by 62% to 67%.", "in_r²SCAN": {"guest's_neighbours_within_1.25_times_its_shortest_bonds_A": {"Ni": [2.23, 2.29, 2.43, 2.6], "Al": [2.45, 2.46, 2.58, 2.65]}, "widening_over_the_clean_boundary_A": 0.29, "grains'_slide_from_the_start_A": 0.65, "largest_change_in_a_distance_under_3.5_A_from_the_start_A": 0.71, "guest's_Bader_charge_e": -1.46}, "notes_on_the_results": {"doubts": ["From its start at the searched site the grains slid by 0.7 Å, and neighbours' distances changed by up to 0.7 Å. So the boundary has changed its form, and the added resistance includes that.", "In r²SCAN and PBEsol and LAK this cell or the clean one lacks the second, refined self-consistent run, so their difference is less sure."]}}], "the_boundary": {"about": "In r²SCAN, for the clean boundary in the periodic bicrystal. A bond joins unlike atoms within 3.1 Å. An atom is disturbed if its neighbours lie, as a root mean square, over a tenth of the shortest bond from their places in either grain.", "lattice_constants_A": [2.864, 2.864, 2.864], "energy_J_m2": 1.101, "excess_volume_A3_per_A2": 0.23, "repeat's_area_A2": 30.7, "the_boundary's_plane_is": "no mirror or glide plane", "disturbed_atoms_per_nm2": 52.1, "net_bonds_missing_per_nm2": 16.3, "shortest_distances_A": {"bicrystal": {"Al–Al": 2.64, "Al–Ni": 2.34, "Ni–Ni": 2.56}, "bulk": {"Al–Al": 2.86, "Al–Ni": 2.48, "Ni–Ni": 2.86}}}, "structure_at_3.26_guests_per_nm2": {"guest's_place_among_the_atoms_between_counted_from_0": 23, "repeat_in_the_plane_A": [[4.9602, 0.0, 0.0], [1.6534, 6.1864, 0.0]], "lower_crystal": {"fills_the_heights_below_A": 3.176, "vectors_A": [[-4.9602, 0.0, 0.0], [-1.6534, -6.1864, 0.0], [1.6534, 2.2094, 0.7654]], "atoms_A": [["Ni", 1.59, 3.889, 4.324], ["Al", 2.417, 4.331, 6.62]]}, "atoms_between_A": [["Al", 2.416, 1.684, 3.555], ["Ni", 4.897, 1.679, 3.563], ["Al", 4.072, 3.893, 4.328], ["Ni", 1.591, 3.89, 4.331], ["Al", 5.721, 6.097, 5.091], ["Ni", 3.24, 6.107, 5.077], ["Al", 0.76, 2.124, 5.862], ["Ni", 3.243, 2.125, 5.842], ["Al", 2.419, 4.336, 6.621], ["Ni", 4.896, 4.333, 6.644], ["Al", 2.402, 0.361, 7.368], ["Ni", 4.872, 0.353, 7.386], ["Al", 4.071, 2.562, 8.15], ["Ni", 1.595, 2.572, 8.165], ["Ni", 3.297, 4.765, 8.909], ["Al", 5.756, 4.784, 8.95], ["Al", 0.74, 0.775, 9.647], ["Ni", 3.173, 0.814, 9.671], ["Al", 2.367, 3.074, 10.448], ["Ni", 4.86, 2.991, 10.49], ["Al", 4.121, 5.188, 11.233], ["Al", 4.133, 1.197, 11.822], ["Ni", 1.699, 1.27, 11.907], ["P", 1.96, 5.427, 12.754], ["Ni", 3.12, 3.456, 12.759], ["Al", 5.527, 3.271, 13.027], ["Ni", 0.495, 1.009, 14.096], ["Al", 2.967, 1.218, 14.097], ["Al", 3.25, 5.066, 14.816], ["Ni", 5.688, 5.157, 14.831], ["Ni", 4.156, 2.951, 15.337], ["Al", 1.597, 2.92, 15.588], ["Ni", 2.33, 0.663, 16.341], ["Al", 4.814, 0.724, 16.368], ["Al", 4.854, 4.655, 17.087], ["Ni", 2.366, 4.683, 17.091], ["Al", 3.215, 2.477, 17.821], ["Ni", 0.736, 2.472, 17.858], ["Ni", 3.996, 0.269, 18.628], ["Al", 1.53, 0.261, 18.634], ["Ni", 4.017, 4.237, 19.372], ["Al", 1.543, 4.238, 19.386], ["Ni", 2.38, 2.027, 20.152], ["Al", 4.855, 2.028, 20.148], ["Al", 4.85, 5.998, 20.919], ["Ni", 2.368, 5.998, 20.926], ["Al", 3.207, 3.79, 21.679], ["Ni", 5.688, 3.787, 21.684], ["Al", 1.556, 1.579, 22.448], ["Ni", 4.038, 1.58, 22.444], ["Al", 1.552, 5.556, 23.217], ["Ni", 4.032, 5.555, 23.212]], "upper_crystal": {"fills_the_heights_above_A": 23.597, "vectors_A": [[4.9602, 0.0, 0.0], [1.6534, 6.1864, 0.0], [-1.6534, -2.2094, 0.7654]], "atoms_A": [["Ni", 2.384, 2.021, 20.153], ["Al", 1.557, 1.579, 22.449]]}}, "run_times": ["r²SCAN relaxation between two leads, in our DFT code (88 atoms): 15 s on one H200.", "r²SCAN relaxation of a bicrystal and its third vector, in our DFT code, 2 runs (204 atoms): 167 to 377 s each on 32 vCPUs (AMD EPYC 9755, Intel Xeon).", "r²SCAN relaxation between two leads, in our DFT code, 2 runs (88 to 252 atoms): 148 to 917 s each on 32 vCPUs (Intel Xeon).", "r²SCAN transmission in our DFT code (384 atoms): 316 s on one H100.", "PBEsol transmission in our DFT code (384 atoms): 202 s on one H100.", "LAK transmission in our DFT code (384 atoms): 547 s on one H100.", "r²SCAN transmission in our DFT code, 2 runs (132 atoms): 1,513 to 1,611 s each on 32 vCPUs (AMD EPYC 9755, Intel Xeon).", "PBEsol transmission in our DFT code, 2 runs (132 atoms): 503 to 556 s each on 32 vCPUs (AMD EPYC).", "LAK transmission in our DFT code, 2 runs (132 atoms): 1,663 to 3,815 s each on 32 vCPUs (AMD EPYC, AMD EPYC 9755).", "r²SCAN relaxation of a bicrystal and its third vector, in our DFT code, 2 runs (68 atoms): 111 to 216 s each on 16 vCPUs (AMD EPYC, Intel Xeon)."]}